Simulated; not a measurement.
{"formula": "MnPd2Te2", "space_group": "Ibam", "property": "altermagnetism and spin splitting", "method": {"name": "r²SCAN", "program": "dft", "known_error": "Its classing of a given order agreed with a second analysis for all 137 antiferromagnets in our tests, so it is as sure as the calculated order and structure."}, "notes": ["These values belong to the calculated collinear order, which may well not be the real one, and another order would have others.", "In the calculated order, spins are opposed in half of the Mn–Mn pairs at 2.83 Å. The real crystal's pattern can be another.", "The values leave out spin–orbit coupling.", "The remaining notes are on the crystal's structure and ground state.", "r²SCAN can give a metal moments that are too large, or that the real one lacks, and can choose the wrong order."], "caution": "The crystal's structure or ground state is in some doubt; see the notes after the results.", "values": {"is_altermagnet": false, "largest_spin_moment_within_a_sphere_μB": 3.95}, "structure": {"cell": {"a": 6.604, "b": 11.09, "c": 5.662}, "sites": [["Mn", "4a", 0, 0, 0.25], ["Pd", "8j", 0.198, 0.3855, 0], ["Te", "8j", 0.2776, 0.139, 0]], "relaxed_in": "r²SCAN", "starting_structure": "a calculated one from the Alexandria database"}, "ground_state": {"method": "r²SCAN", "program": "dft", "energy_above_hull_meV_per_atom": 146, "magnetic_order": "antiferromagnetic"}, "notes_on_the_results": {"notes": ["It isn't an altermagnet, since a translation takes one spin's atoms to the other's, which makes the two spins' bands the same at every k-point. None of the orders that were searched is one.", "The remaining notes are on the crystal's structure and ground state.", "The crystal's relaxation moved far from the starting structure.", "A non-collinear magnetic order, of which none was calculated, is likely to be lower.", "In its magnetic order, a distortion strains the crystal by up to 0.5% and shifts atoms by up to 0.02 Å, which is averaged out in the structure that is given."]}}